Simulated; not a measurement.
{"step": "H2* + Cl* → HCl* + H*", "face": "MnP-type RhSi(011)", "about": "Part of a network of reactions for the thermal atomic layer deposition of RhSi on itself. The slab was cut from the crystal at rev-vdW-DF2's lattice (a = 5.570, b = 3.107, c = 6.393 Å), and is 7.0 Å thick, with its lowest 50% of atoms held and Si outermost. In rev-vdW-DF2 it had the lowest surface energy of 38 endings of 9 low-index faces that aren't polar, each in its smallest cell, at chemical potentials midway between those of the film's equilibria with its two neighbouring solids. In rev-vdW-DF2's tests of this slab with Cl, CO and an adatom, a finer k-mesh than the energies' moved an energy of adsorption by up to 0.02 eV (1.2%), and more held layers by 0.05 eV (3.8%), where the percentages are of those energies' mean size. The film is taken to be this form of the crystal, though it may grow in another, or be amorphous.", "method": "Plane-wave PAW DFT in our DFT code. rev-vdW-DF2 made the structures and vibrations, from starts that learned potentials proposed, and r²SCAN+rVV10, optB88-vdW and RPBE are single points on those structures. optB88-vdW is close kin to rev-vdW-DF2, so their agreement shows little, and RPBE has no dispersion, so it binds large fragments too weakly. A star marks what is adsorbed. Each fragment is alone in its cell on a clean face, where a film that grows is crowded and rough. Energies are electronic, with no zero-point energy unless they say so. The slab is Rh48Si48, with its lowest 48 atoms held, in a cell of 1.58 nm² by 25 Å, with a dipole correction. Its k-mesh is 2×2 shifted for structures and 2×2 shifted for energies, which are extrapolated from a Gaussian smearing of 0.2 eV. Each energy had a search for lower electronic states. rev-vdW-DF2's also tested for a magnet, and the other methods have spin only where it found one. Wavenumbers are with the slab held still, so by the reduced mass the stretch of a bond to one of its atoms is too low, by up to about half where that atom is much the lighter. Reactants and products are each at their lowest found, and apart, from runs that aren't among those timed here. For a metal complex that any cycle doses, a whole silane, H2, O2, O3 and N2O, that is only among the forms in which it lands from the gas. Atoms count as bonded within 1.22 times the sum of their covalent radii plus 0.1 Å, and hollows of different stacking aren't told apart.", "search": "The learned potential PET-MAD began 18 scans and 40 guesses with the bonds half made, and refined the lowest, which it also tried at 24 other places. Another learned potential climbed from 32 copies of the lowest tops. DFT tried 3 of the lowest paths, and a lower one may exist. Moves between sites and conformers are taken to be faster than the step. One calculator jumped between all these structures, which is the likely cause of any warning on its trajectory's energy.", "known_errors": ["Against 15 barriers of small molecules on Ru, Rh, Ir and NiAl, derived from measurements (three are those of functionals that match molecular beams, one of them RPBE), the mean absolute error was 0.41 eV (46% of the mean size) in rev-vdW-DF2, 0.50 (55%) in r²SCAN+rVV10, 0.35 (39%) in optB88-vdW and 0.16 (18%) in RPBE. On average rev-vdW-DF2 put the 7 from the gas 0.56 eV (77%) too low, the 5 splittings on the surface 0.29 eV (31%) too low and the 3 recombinations 0.28 eV (22%) too high. In rev-vdW-DF2, 29 differences between them of over 0.2 eV (0.87 on average) were 58% off, and 86% had the right sign. So rev-vdW-DF2 missed our pass mark (0.2 eV and 25%, with differences under 50% off and 85% right in sign). RPBE met it. Trends between faces are barely tested. No measured case had a halogen, a precursor or a large ligand, or was on Mo or a silicide.", "A random 162 steps were searched again on PET-MAD alone, about three times as hard and from another seed. In rev-vdW-DF2 its top was over 0.1 eV lower (about 14% of a typical barrier) in 24, and that much higher in 11. Only 10 of the lower ones were converged saddles that lead to the products, and those were at most 0.5 eV lower.", "As a test of the program alone, VASP made r²SCAN+rVV10 single points on the same structures for 1099 steps of smaller fragments without spin. Its barriers differed from our DFT code's by a mean 0.004 eV (0.6% of their mean size), and by at most 0.03."], "outcome": "The top is a saddle that was converged on DFT's forces, with a negative curvature along its mode. DFT relaxations from its two sides gave the structures before and after it. Those could stop at 0.05 eV/Å, so either may be a shelf and no true minimum.", "top_above_the_reactants_eV": {"rev-vdW-DF2": 1.01, "r²SCAN+rVV10": 1.01, "optB88-vdW": 1.09, "RPBE": 1.13, "range": "0.12 eV, 11% of their mean size (0.08 eV without RPBE)"}, "reaction_energy_eV": {"rev-vdW-DF2": 0.79, "r²SCAN+rVV10": 0.77, "optB88-vdW": 0.82, "RPBE": 0.87, "range": "0.10 eV, 12% of their mean size (0.05 eV without RPBE)", "signs": "agree"}, "rates": {"about": "By transition-state theory, at kT/h over the highest in free energy of the top and the two sides, with no tunnelling, diffusion or count of equivalent paths. Where two fragments meet, a constant is per site, and is to be multiplied by both coverages. The adsorbate's atoms vibrate harmonically on a rigid slab, with imaginary modes and those under 50 cm⁻¹ raised to that, which understates the entropy of what is loosely bound.", "°C": [200, 300, 400], "forward": {"rev-vdW-DF2_zero_point_change_to_the_top_eV": 0.0, "rev-vdW-DF2_prefactor_over_the_top_at_300_°C_per_s": "1.6e+10", "log10_rate_constant_per_s": {"rev-vdW-DF2": [-0.4, 1.3, 2.5], "r²SCAN+rVV10": [-0.4, 1.3, 2.5], "optB88-vdW": [-1.3, 0.6, 1.9], "RPBE": [-1.7, 0.3, 1.6], "range": [1.3, 1.0, 0.9], "range_without_RPBE": [0.9, 0.7, 0.6]}}, "backward": {"rev-vdW-DF2_zero_point_change_to_the_top_eV": -0.05, "rev-vdW-DF2_prefactor_over_the_top_at_300_°C_per_s": "6.0e+11", "log10_rate_constant_per_s": {"rev-vdW-DF2": [9.9, 10.2, 10.4], "r²SCAN+rVV10": [9.8, 10.1, 10.4], "optB88-vdW": [9.4, 9.8, 10.1], "RPBE": [9.6, 9.9, 10.2], "range": [0.5, 0.4, 0.3], "range_without_RPBE": [0.5, 0.4, 0.3]}}}, "in_rev-vdW-DF2": {"apart": {"H2*": "no bond to the slab", "Cl*": "Cl to 1 Si", "HCl*": "no bond to the slab", "H*": "H to 1 Si"}, "along_the_path": {"before": {"eV_against_the_top_on_the_structures_mesh": -1.01, "parting_H1–H2_Å": 0.75, "forming_H1–Cl3_Å": 3.27, "bonded": "Cl to 1 Si"}, "top": {"eV_against_the_top_on_the_structures_mesh": 0.0, "parting_H1–H2_Å": 1.14, "forming_H1–Cl3_Å": 1.49, "bonded": "H to 1 Si; Cl to 1 Si"}, "after": {"eV_against_the_top_on_the_structures_mesh": -0.13, "parting_H1–H2_Å": 1.85, "forming_H1–Cl3_Å": 1.31, "bonded": "H to 1 Si"}}, "at_the_top": {"bonds_to_the_slab_Å": {"H2–Si(s)": [1.62], "Cl3–Si(s)": [2.47]}, "own_bonds_Å": {"H1–Cl3": 1.49}, "bader_charge_e": -0.65, "bader_charges_e": {"H1": 0.32, "H2": -0.52, "Cl3": -0.44}, "work_function_eV": {"clean": 4.84, "with_it": 4.84}, "largest_move_of_a_slab_atom_Å": 0.18, "wavenumbers_cm-1": "569i 52 129 250 458 845 889 1077 1654", "structure_Å": "H1 0.00 0.00 2.09; H2 -0.85 -0.68 1.76; Cl3 1.13 0.90 2.47; Si(s) -0.96 -1.00 0.17; Si(s) 1.45 1.51 0.10"}}, "run_times": ["a search for a fragment's poses with the learned potential PET-MAD (98 atoms): 205 s on 16 vCPUs (AMD EPYC).", "a search for a step's saddles with the learned potential PET-MAD (99 atoms): 1,784 s on 16 vCPUs (Intel Xeon).", "rev-vdW-DF2 search for a saddle and its ends in our DFT code, with the learned potential PET-MAD choosing the steps (99 atoms): 1,820 s on 16 vCPUs (AMD EPYC).", "rev-vdW-DF2 relaxation of a slab in our DFT code (96 atoms): 34 s on 16 vCPUs (AMD EPYC).", "rev-vdW-DF2 single point on a slab in our DFT code, with a search for lower electronic states, 3 runs (96 to 99 atoms): 30 to 1,431 s each on 16 vCPUs (AMD EPYC, Intel Xeon).", "r²SCAN+rVV10 single point on a slab in our DFT code, with a search for lower electronic states, 2 runs (96 to 99 atoms): 138 to 440 s each on 16 vCPUs (AMD EPYC, Intel Xeon).", "optB88-vdW single point on a slab in our DFT code, with a search for lower electronic states, 2 runs (96 to 99 atoms): 26 to 42 s each on 16 vCPUs (AMD EPYC).", "RPBE single point on a slab in our DFT code, with a search for lower electronic states, 2 runs (96 to 99 atoms): 19 s each on 16 vCPUs (AMD EPYC).", "searches for saddles and their ends with a learned potential, and not DFT (99 atoms): 31 s on one shared H100.", "rev-vdW-DF2 force constants of an adsorbate by finite differences in our DFT code (99 atoms): 339 s on 16 vCPUs (AMD EPYC)."]}